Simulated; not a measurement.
{"formula": "Ge", "space_group": "Pbcm", "property": "refractive index and optical absorption", "method": {"name": "r²SCAN by independent particles, moved to HSE06's gap, without excitons, local fields, phonons or spin–orbit coupling", "program": "dft", "known_error": "In our tests on 54 crystals with direct gaps over 1.2 eV, it missed the refractive index measured below the gap by 3% on average, while Abbe numbers were about a quarter too high, and absorption near the edge was often only half the measured."}, "caution": "Some of these results are doubtful; see the notes after them.", "structure": {"cell": {"a": 8.199, "b": 11.79, "c": 7.788}, "sites": [["Ge", "4c", 0.1542, 0.25, 0], ["Ge", "4d", 0.3314, 0.2211, 0.25], ["Ge", "4d", 0.4346, 0.5836, 0.25], ["Ge", "4d", 0.4843, 0.8869, 0.25], ["Ge", "8e", 0.0249, 0.5872, 0.5852], ["Ge", "8e", 0.3011, 0.6472, 0.5116]], "relaxed_in": "r²SCAN", "starting_structure": "a calculated one from the Open Quantum Materials Database"}, "values": {"refractive_index_at_long_wavelengths": 3.84, "electronic_permittivity": 14.7, "refractive_index_at_589_nm": 5.03, "refractive_index_at_589_nm_by_polarisation": {"along a": 5.13, "along b": 4.81, "along c": 5.14}, "birefringence_at_long_wavelengths": 0.102, "birefringence_at_589_nm": 0.333, "abbe_number": null, "onset_of_direct_absorption_at_1_per_μm_eV": 1.45, "onset_above_band_gap_eV": 0.6, "onset_of_direct_absorption_at_10_per_μm_eV": 1.92, "direct_absorption_at_589_nm_per_μm": 18, "efficiency_of_an_ideal_solar_cell_0.5_μm_thick_by_direct_absorption_percent": 16.9}, "measured": ["Measured on Ge (Fd-3m): electronic permittivity 16.2 (300 K).", "Measured on Ge (Fd-3m): electronic permittivity 15.8.", "Measured on Ge (diamond, Fd-3m): electronic permittivity 16.2.", "Measured on Ge (Fd-3m): refractive index 4.0032 (infrared material).", "Measured on Ge (Fd-3m): refractive index 4 (rounded).", "Measured on Ge (diamond, Fd-3m): refractive index 4 (298 K).", "Measured on Ge (diamond, Fd-3m): refractive index 4 (300 K).", "Measured on Ge (amorphous): refractive index 4 (long-wavelength limit)."], "ground_state": {"method": "r²SCAN", "program": "dft", "energy_above_hull_meV_per_atom": 67, "magnetic_order": "none"}, "notes_on_the_results": {"notes": ["Every transition is moved up by 0.30 eV, which makes the least direct gap 0.85 eV, as in HSE06. That is also its band gap.", "The transition across r²SCAN's least direct gap, at Γ, is weak: its Kane energy 2|p|²/m is 0.04 eV, as a mean over polarisations (0.12 along a, 0.00 along b and 0.00 along c). The first transition at that point whose mean Kane energy is 1 eV or more lies 0.79 eV higher.", "Direct absorption that is under 1 per μm, but can still matter in a thick piece, begins at the least direct gap of 0.85 eV.", "Some polarisation reaches 1 per μm at 1.37 eV, and at 1.51 eV all of them do, a spread of 0.14 eV. By axis, it is first reached at 1.51 eV along a, 1.49 eV along b and 1.37 eV along c.", "Up to 8 eV, the mean ε₂, smoothed by 0.1 eV, has peaks of 20 at 2.6 eV and 22 at 3.9 eV.", "Light of 589 nm lies above the direct gap, so the index there is the real part of a complex one, which we haven't tested and which can change fast with the wavelength. The mean index rises by 0.1350 from 656 to 486 nm, for an Abbe number of 29.9, which doesn't count, since the crystal absorbs at or near those wavelengths.", "Sunlight (AM1.5G) offers 52.3 mA/cm² above the band gap of 0.85 eV, of which a film 500 nm thick on a mirror, with no reflection at its front, absorbs 33.3. With only the radiative loss of a perfect absorber with that gap, a film's efficiency would be 16.9%.", "The onsets share the error of HSE06's gap. In our tests on 27 semiconductors to which it gave under 1 eV, HSE06 missed the measured gap by 0.2 eV on average.", "The remaining notes are on the crystal's structure and ground state.", "Another structure of this formula, a measured one (COD 9011999) in space group Fd-3m, lies 66 meV per atom below the crystal.", "At its size, the gap in r²SCAN is typically 20 to 40% too narrow, by our tests, and can be under half the real one."]}, "run_times": {"this_property": ["HSE06 single point with band energies (32 atoms, 18 k-points, bands at 5 k-points): 50 s on 32 vCPUs (Intel Xeon).", "r²SCAN single point with independent-particle optics (32 atoms, 48 k-points, 24-point k-mesh for the optics, 363 bands, k·p interpolation between the k-points): 1.7 min on 16 vCPUs (Intel Xeon).", "r²SCAN single point with independent-particle optics (32 atoms, 48 k-points, 1 k-point for the optics, 47 empty bands): 54 s on 16 vCPUs (Intel Xeon).", "Together these used 69 vCPU-minutes."]}}